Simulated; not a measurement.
{"formula": "Sb2Te3", "space_group": "R-3m", "property": "vacancy", "of": {"defect": "Te vacancy", "site": ["Te", "6c", 0, 0, 0.2148], "charge": 0}, "method": {"name": "r²SCAN+rVV10 supercell, relaxed in a fixed cell", "program": "dft", "known_error": "In 25 pure metals the vacancy's energy was 0.3 eV from the measured one on average and up to 1.1 eV off, and five vacancies other than O's in compounds with a gap were 0.2 to 1.1 eV too low; no alloy or metallic compound was checked, and of magnetic compounds only two oxides, whose O vacancies were 0.3 and 0.9 eV too high."}, "notes": ["It is in a supercell of 60 atoms that repeats every 12.9 Å.", "In the compound the chemical potential of Te is at most its element's, and wherever it is lower, the vacancy costs less by as much.", "Only the neutral defect was calculated, though in a crystal with a gap a charged one may cost less.", "An element's sites are numbered in the order in which the structure lists them.", "The values leave out spin–orbit coupling.", "The remaining notes are on the crystal's structure and ground state.", "The ground state's two gaps alone don't show whether spin–orbit coupling has inverted the bands.", "Without spin–orbit coupling, a narrow gap in r²SCAN+rVV10 of a compound of Sb, Te, Hg or Tl can be too wide as well as too narrow.", "With spin–orbit coupling a gap in r²SCAN+rVV10 is usually too narrow, unless the bands are inverted, so it needn't be nearer the real one than the gap without."], "caution": "The crystal's structure or ground state is in some doubt; see the notes after the results.", "structure": {"cell": {"a": 4.284, "c": 31}, "sites": [["Sb", "6c", 0, 0, 0.3971], ["Te", "3a", 0, 0, 0], ["Te", "6c", 0, 0, 0.2148]], "relaxed_in": "r²SCAN+rVV10", "starting_structure": "a measured one from the Crystallography Open Database"}, "values": {"formation_energy_with_its_atom_put_in_its_element_eV": 1.6, "element_as": "trigonal Te (space group P3_121)", "change_of_net_moment_muB": 0.0}, "ground_state": {"method": "r²SCAN+rVV10", "program": "dft", "energy_above_hull_meV_per_atom": 0, "magnetic_order": "none"}, "notes_on_the_results": {"notes": ["Of the sites that DFT relaxed, the cheapest is Te2. With no atom moved, it would take 1.76 eV in a run without spin, and perhaps less with spin.", "Relaxing moves the nearest atoms: 3 Sb by between 0.29 Å inwards and 0.20 Å outwards. The only distance that shortens by 0.4 Å or more, to under 3.6 Å, is Sb–Sb, from 4.28 to 3.54 Å.", "The crystal's gap in r²SCAN+rVV10 is 0.29 eV, and the vacancy leaves no level deep in it, and no free electrons or holes. Its filled levels lie in the valence band or near it, so any electrons that it frees have gone there.", "A learned potential (PET-OMat) gave DFT its first guesses, and found no other low minimum by pushing the atoms around this vacancy. From the undistorted crystal, DFT reached the same energy. Also relaxed: Te1, 0.32 eV higher (its largest move is Sb's 0.19 Å).", "The remaining notes are on the crystal's structure and ground state.", "Learned potentials relaxed some other structures of this formula and put them higher, and DFT didn't calculate them, so one may still be lower."]}, "run_times": {"this_property": ["The learned potential PET-OMat, relaxations of a supercell with a vacancy (59 atoms, 2 defect positions): 28 s on 16 vCPUs (Intel Xeon).", "r²SCAN+rVV10 relaxation in a fixed cell, 4 runs (8 k-points): from 7.2 min (59 atoms, 6 steps) to 29 min (59 atoms, 14 steps) on 16 vCPUs (AMD EPYC), summing to 73 min.", "r²SCAN+rVV10 single point, 9 runs (59 atoms): from 2.0 min (8 k-points) to 10 min (8 k-points, spin-polarised) on 16 vCPUs, summing to 45 min.", "r²SCAN+rVV10 single point, 2 runs (5 atoms): 8 s (96 k-points) and 14 s (324 k-points) on 4 vCPUs (AMD EPYC).", "Together these used 32 vCPU-hours.", "Its runs, timed or not, include those on the perfect crystal, but not any shared ones behind its element's energy."]}}